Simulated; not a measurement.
{"formula": "La3Zn4Al4", "space_group": "Immm", "property": "Bader charges", "method": {"name": "r²SCAN, with Bader's analysis of the density", "program": "our DFT code", "known_error": "In our tests on over 100 crystals, our DFT code's and VASP's mean charges of an element differed by 0.01 e in the median, and by about 0.3 e at most, in perchlorates, where our DFT code's match a calculation with all the electrons."}, "notes": ["Sites are numbered by element in the order of the structure's list, and are given only where an element's atoms differ by 0.05 e or more.", "A Bader charge is not an oxidation state: in a salt it's usually smaller, and in an alloy it also counts how the atoms share the space.", "Our own script averages the atoms' charges, and gives any maximum of the density on a bond between two like atoms of a non-metal or metalloid to those atoms.", "Electrons between the atoms, as in an electride, count as an atom's unless the density has a maximum there."], "caution": "The crystal's structure or ground state is in some doubt; see the notes after the results.", "structure": {"cell": {"a": 4.183, "b": 4.389, "c": 26.727}, "sites": [["La", "2a", 0, 0, 0], ["La", "4j", 0.5, 0, 0.3501], ["Zn", "4i", 0, 0, 0.4514], ["Zn", "4j", 0.5, 0, 0.1931], ["Al", "4i", 0, 0, 0.2505], ["Al", "4j", 0.5, 0, 0.0969]], "relaxed_in": "r²SCAN", "starting_structure": "a calculated one from the Alexandria database"}, "values": {"mean_charges_e": {"La": 1.39, "Zn": -1.33, "Al": 0.28}, "charges_of_unlike_sites_e": {"Zn1": -1.17, "Zn2": -1.49, "Al1": 0.45, "Al2": 0.12}, "mean_basin_volumes_Å3": {"La": 24.1, "Zn": 24.9, "Al": 18.4}}, "ground_state": {"method": "r²SCAN", "program": "our DFT code", "energy_above_hull_meV_per_atom": 35, "magnetic_order": "ferromagnetic", "kind_of_order_is_decided_in_this_method": false}, "notes_on_the_results": {"notes": ["The remaining notes are on the crystal's structure and ground state.", "The magnetic order is undecided, since a rougher run with opposed spins, which are slight within the atomic spheres, ended near or below parallel spins and wasn't followed up. DFT often gives a metal weak moments that the real one lacks, so this one's may not be real."]}, "run_times": {"this_property": ["Our DFT code, r²SCAN single point with Bader charges (11 atoms, 400 k-points, spin-polarised): 53 s on 16 vCPUs (AMD EPYC)."]}}